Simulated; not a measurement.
{"formula": "InPO4", "space_group": "I4_1/amd", "property": "lattice thermal conductivity", "of": {"temperature_K": 600}, "method": {"name": "the phonons' Boltzmann equation with three-phonon, four-phonon and isotope scattering, and wave-like tunnelling between branches, on forces from r²SCAN", "program": "The DFT code, phono3py 4.13 and FourPhonon 1.3, with our own scripts for the force constants", "known_error": "In our test of r²SCAN near 300 K on 44 crystals that are bonded in three dimensions, it lay typically 13% above single crystals' measured values and 50% above polycrystals', and one in ten was off by a factor of 2."}, "notes": ["The crystal is taken as perfectly ordered, and any mixing of its elements on one kind of site, as in a solid solution, would usually lower the conductivity, and greatly if their masses differ widely.", "The conductivity is a mean over directions, for the perfect lattice as it is at 0 K, whether or not that survives to this temperature.", "The force constants were fitted to the forces in 76 randomly displaced supercells, with Born charges found by perturbation theory with r²SCAN.", "The strongest bonds set the cubic forces' share, which says little of a loosely held atom.", "The carriers' medians are weighted by the heat that each mode carries, and that of the free path needn't be the product of the other two. These medians follow whichever modes still carry the heat, so more scattering can raise them.", "Branches are counted from the lowest at each wavevector.", "The phonons' mesh has 686 wavevectors, and a listed mode's share of the heat is that of all its equivalent wavevectors together. The modes nearest Γ also stand for the longer waves that the mesh misses, so their shares, and those of the lowest frequencies, depend on the mesh.", "Tunnelling between branches is in the conductivity, and is left out of the shares of the heat and of the medians.", "Wavevectors q are in the reciprocal axes of the conventional cell.", "The remaining notes are on the crystal's structure and ground state.", "The gap in r²SCAN is typically 20 to 30% too narrow, by our tests."], "values": {"conductivity_W_per_m_K": 4.1, "conductivity_by_axis_W_per_m_K": {"a": 3.6, "b": 3.6, "c": 5.0}, "isotopically_pure_conductivity_W_per_m_K": 4.1, "conductivity_in_100_nm_grains_W_per_m_K": 3.6, "conductivity_by_axis_within_one_100_nm_grain_W_per_m_K": {"a": 3.1, "b": 3.1, "c": 4.4}, "frequency_below_which_heat_is_carried_in_100_nm_grains_cm-1": {"50%": 100, "90%": 356}, "percent_of_heat_by_the_lowest_three_branches_in_100_nm_grains": 63, "lattice_thermal_diffusivity_mm2_per_s": 1.2, "isochoric_heat_capacity_MJ_per_m3_K": 3.28, "heat_carriers": {"median_free_path_nm": 9.1, "median_speed_km_per_s": 3.4, "median_lifetime_ps": 2.1, "percent_of_heat_capacity_that_carries_half_the_heat": 1.5}, "frequency_below_which_heat_is_carried_cm-1": {"50%": 92, "90%": 306}, "percent_of_heat_by_frequency_cm-1": {"0 to 100": 56, "100 to 200": 29, "200 to 300": 5, "300 to 400": 3, "400 to 500": 0, "500 to 600": 2, "over 600": 5}, "percent_of_heat_by_branch": {"1": 28, "2": 18, "3": 23, "4": 2, "5": 3, "6": 4, "7 to 36": 22}, "modes_that_carry_the_most_heat": [{"branch": 3, "at": "q = (1/7, 0, 1/7)", "equivalent_wavevectors": 8, "frequency_cm-1": 83, "speed_km_per_s": 7.7, "lifetime_ps": 4.6, "percent_of_heat": 4.6}, {"branch": 1, "at": "q = (1/7, 0, 0)", "equivalent_wavevectors": 4, "frequency_cm-1": 15, "speed_km_per_s": 2.1, "lifetime_ps": 97, "percent_of_heat": 3.9}, {"branch": 3, "at": "q = (0, 0, 1/7)", "equivalent_wavevectors": 2, "frequency_cm-1": 71, "speed_km_per_s": 8.5, "lifetime_ps": 8.2, "percent_of_heat": 3.2}, {"branch": 3, "at": "q = (1/7, 1/7, 1/7)", "equivalent_wavevectors": 8, "frequency_cm-1": 92, "speed_km_per_s": 7.2, "lifetime_ps": 4.0, "percent_of_heat": 3.1}, {"branch": 3, "at": "q = (1/7, 0, 0)", "equivalent_wavevectors": 4, "frequency_cm-1": 50, "speed_km_per_s": 6.9, "lifetime_ps": 5.7, "percent_of_heat": 2.5}, {"branch": 1, "at": "q = (1/7, 0, 1/7)", "equivalent_wavevectors": 8, "frequency_cm-1": 34, "speed_km_per_s": 3.5, "lifetime_ps": 9.5, "percent_of_heat": 1.9}, {"branch": 3, "at": "q = (2/7, 1/7, 1/7)", "equivalent_wavevectors": 16, "frequency_cm-1": 116, "speed_km_per_s": 5.9, "lifetime_ps": 2.0, "percent_of_heat": 1.8}, {"branch": 2, "at": "q = (1/7, 0, 0)", "equivalent_wavevectors": 4, "frequency_cm-1": 27, "speed_km_per_s": 3.8, "lifetime_ps": 13, "percent_of_heat": 1.7}], "heat_capacity_weighted_anharmonic_linewidth_percent_of_frequency": 3.8, "cubic_forces_at_classical_thermal_displacements_percent_of_harmonic": 17, "four_phonon_percent_of_heat_carrying_phonons_scattering": 13, "tunnelling_percent_of_conductivity": 16}, "structure": {"origin_choice": 2, "cell": {"a": 6.688, "c": 5.903}, "sites": [["In", "4a", 0, 0.75, 0.125], ["P", "4b", 0, 0.25, 0.375], ["O", "16h", 0, 0.072, 0.2087]], "relaxed_in": "r²SCAN", "starting_structure": "a calculated one from the Open Quantum Materials Database"}, "ground_state": {"method": "r²SCAN", "program": "dft", "energy_above_hull_meV_per_atom": 38, "magnetic_order": "none"}, "notes_on_the_results": {"notes": ["The conductivity would be 16% higher without four-phonon scattering, and 1% higher in the relaxation-time approximation.", "Our own correction for the longest sound waves, which phono3py's mesh samples poorly, gives 9% of the conductivity.", "The grains' walls are taken to scatter every phonon. The conductivity in grains includes 0.64 W/(m K) of tunnelling, which was calculated again with the walls' scattering added to the modes' widths. The values by axis within one grain include tunnelling.", "Tunnelling isn't calculated again for the mean values without four-phonon scattering and with one isotope of each element, but is held at 0.64 W/(m K).", "By the fitted force constants, the lowest optical mode at Γ is 109 cm⁻¹, moving the atoms mostly perpendicular to c, with 100% of its kinetic energy on O; and the lowest mode of the waves that double the cell, at the zone-boundary point q = (0, 0, 1), is 76 cm⁻¹, moving the atoms mostly perpendicular to c, with 72% of its kinetic energy on In and 19% on O. A mode can be low because its atoms are heavy, so these shares needn't show which atom is held most loosely.", "A separate calculation of its harmonic spectrum, by frozen waves, found no imaginary mode at its own wavevectors.", "The remaining notes are on the crystal's structure and ground state.", "The crystal lies 38 meV per atom above another structure of this formula, a measured one (COD 2310636) in space group Cmcm."]}, "run_times": {"this_property": ["Drawing of randomly displaced supercells: 1 s on 4 vCPUs (AMD EPYC).", "r²SCAN single point, 40 runs: from 4 s to 18 s (both of those: 60 atoms, 9 k-points) on 16 vCPUs, summing to 5.5 min.", "r²SCAN single point, 40 runs: from 18 s (36 atoms, 9 k-points) to 29 s (60 atoms, 6 k-points) on 4 vCPUs (Intel Xeon), summing to 16 min.", "r²SCAN DFPT permittivity and Born charges with their ground state (12 atoms, 4×4×4 k-mesh, further k-points of its own for the field's response): 29 s on 4 vCPUs (Intel Xeon).", "phono3py and FourPhonon, phonon Boltzmann transport with three-phonon scattering and randomly sampled four-phonon processes, after a fit of force constants to given forces (12 atoms, 686 three-phonon q-points): 2.4 min on 16 vCPUs (AMD EPYC).", "Together these used 3.2 vCPU-hours."]}}